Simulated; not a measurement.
{"formula": "Rb6HBr3Cl2", "space_group": "C2/m", "property": "effective masses", "method": {"name": "r²SCAN+rVV10 without spin–orbit coupling or phonons, as the bare bands' conductivity masses, averaged over each edge's carriers at 300 K", "program": "The DFT code and BoltzTraP2 26.3.1", "known_error": "We have no test on bands as narrow as its holes', whose masses depend strongly on the functional, and whose real carriers often hop as small polarons, while in our tests the electrons' masses of 12 semiconductors were 8% off HSE06's."}, "notes": ["A carrier's mass is the harmonic mean over directions.", "The distance to the next band is the least at one k-point, among the states within 0.1 eV of the edge.", "A density-of-states mass gives the effective density of states at 300 K, and can lie under the conductivity mass where a band isn't parabolic.", "Coordinates of k are in the reciprocal axes of the conventional cell.", "The remaining notes are on the crystal's structure and ground state.", "The gap in r²SCAN+rVV10 is typically 20 to 30% too narrow, by our tests."], "structure": {"cell": {"a": 8.111, "b": 14.037, "c": 8.123, "beta": 109.48}, "sites": [["Rb", "4i", 0.2439, 0, 0.7667], ["Rb", "8j", 0.2374, 0.1608, 0.2304], ["H", "2a", 0, 0, 0], ["Br", "2d", 0, 0.5, 0.5], ["Br", "4h", 0, 0.1709, 0.5], ["Cl", "4g", 0, 0.3341, 0]], "relaxed_in": "r²SCAN+rVV10", "starting_structure": "a calculated one from the Alexandria database"}, "values": {"electron_mass_mₑ": 0.91, "electron_masses_by_direction_mₑ": {"at 7° from [101]": 0.89, "at 7° from [10−1]": 0.9, "along b": 0.92}, "electron_density_of_states_mass_mₑ": 0.89, "effective_density_of_conduction_states_at_300_K_per_cm3": 2.1e+19, "conduction_bottom_at": "Γ", "distance_to_the_next_conduction_band_eV": 0.93, "hole_mass_mₑ": 28, "hole_masses_by_direction_mₑ": {"at 4° from the normal to the ab plane": 19, "along b": 35, "at 4° from a": 38}, "hole_density_of_states_mass_mₑ": 17, "effective_density_of_valence_states_at_300_K_per_cm3": 1.8e+21, "valence_top_at": "zone-boundary point k = (0, 0, 0.5)", "distance_to_the_next_valence_band_eV": 1.41}, "ground_state": {"method": "r²SCAN+rVV10", "program": "dft", "energy_above_hull_meV_per_atom": 15, "magnetic_order": "none"}, "run_times": {"this_property": ["r²SCAN+rVV10 single point with band energies, 5 runs (12 atoms, 3×3×3 k-mesh): from 10 s (bands at 96 k-points) to 37 s (bands at 320 k-points) on 16 vCPUs (Intel Xeon), summing to 90 s.", "BoltzTraP2, band interpolation and Boltzmann transport (12 atoms, 2 bands, 258 irreducible k-points): 3 s on 4 vCPUs (AMD EPYC).", "Together these used 24 vCPU-minutes."]}}